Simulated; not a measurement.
{"formula": "La4N2Te3", "space_group": "Pnma", "property": "lattice thermal conductivity", "of": {"temperature_K": 300}, "method": {"name": "the phonons' Boltzmann equation with three-phonon, four-phonon and isotope scattering, and wave-like tunnelling between branches, on forces from r²SCAN+rVV10", "program": "The DFT code, phono3py 4.13 and FourPhonon 1.3, with our own scripts for the force constants", "known_error": "In our test of r²SCAN near 300 K on 44 crystals that are bonded in three dimensions, it lay typically 13% above single crystals' measured values and 50% above polycrystals', and one in ten was off by a factor of 2."}, "notes": ["The crystal is taken as perfectly ordered, and any mixing of its elements on one kind of site, as in a solid solution, would usually lower the conductivity, and greatly if their masses differ widely.", "The conductivity is a mean over directions, for the perfect lattice as it is at 0 K, whether or not that survives to this temperature.", "The force constants were fitted to the forces in 40 randomly displaced supercells, with Born charges found by perturbation theory with r²SCAN.", "The strongest bonds set the cubic forces' share, which says little of a loosely held atom.", "The carriers' medians are weighted by the heat that each mode carries, and that of the free path needn't be the product of the other two. These medians follow whichever modes still carry the heat, so more scattering can raise them.", "Branches are counted from the lowest at each wavevector.", "The phonons' mesh has 175 wavevectors, and a listed mode's share of the heat is that of all its equivalent wavevectors together. The modes nearest Γ also stand for the longer waves that the mesh misses, so their shares, and those of the lowest frequencies, depend on the mesh.", "Tunnelling between branches is in the conductivity, and is left out of the shares of the heat and of the medians.", "An element's sites are numbered in the order in which the structure lists them.", "Wavevectors q are in the reciprocal axes of the conventional cell.", "The values leave out spin–orbit coupling.", "The remaining notes are on the crystal's structure and ground state.", "Without spin–orbit coupling, a narrow gap in r²SCAN+rVV10 of a compound of Sb, Te, Hg or Tl can be too wide as well as too narrow."], "caution": "The crystal's structure or ground state is in some doubt; see the notes after the results.", "structure": {"cell": {"a": 7.476, "b": 11.813, "c": 11.641}, "sites": [["La", "4c", 0.0885, 0.25, 0.1589], ["La", "4c", 0.2217, 0.25, 0.5297], ["La", "8d", 0.1479, 0.0508, 0.8906], ["N", "8d", 0.0553, 0.6218, 0.9664], ["Te", "4c", 0.4185, 0.25, 0.7701], ["Te", "8d", 0.0684, 0.5769, 0.6359]], "relaxed_in": "r²SCAN+rVV10", "starting_structure": "a calculated one from the Materials Project"}, "values": {"conductivity_W_per_m_K": 1.4, "conductivity_by_axis_W_per_m_K": {"a": 1.2, "b": 1.8, "c": 1.3}, "isotopically_pure_conductivity_W_per_m_K": 1.5, "conductivity_in_100_nm_grains_W_per_m_K": 1.1, "conductivity_by_axis_within_one_100_nm_grain_W_per_m_K": {"a": 0.88, "b": 1.6, "c": 0.93}, "frequency_below_which_heat_is_carried_in_100_nm_grains_cm-1": {"50%": 42, "90%": 356}, "percent_of_heat_by_the_lowest_three_branches_in_100_nm_grains": 47, "lattice_thermal_diffusivity_mm2_per_s": 1.1, "isochoric_heat_capacity_MJ_per_m3_K": 1.34, "heat_carriers": {"median_free_path_nm": 20, "median_speed_km_per_s": 1.9, "median_lifetime_ps": 10, "percent_of_heat_capacity_that_carries_half_the_heat": 1.0}, "frequency_below_which_heat_is_carried_cm-1": {"50%": 34, "90%": 314}, "percent_of_heat_by_frequency_cm-1": {"0 to 50": 68, "50 to 100": 15, "100 to 150": 4, "150 to 200": 3, "200 to 250": 0, "250 to 300": 0, "300 to 350": 2, "350 to 400": 5, "over 400": 3}, "percent_of_heat_by_branch": {"1": 14, "2": 21, "3": 22, "4": 3, "5": 3, "6": 2, "7 to 108": 34}, "modes_that_carry_the_most_heat": [{"branch": 3, "at": "q = (0, 0, 1/5)", "equivalent_wavevectors": 2, "frequency_cm-1": 22, "speed_km_per_s": 3.8, "lifetime_ps": 47, "percent_of_heat": 4.6}, {"branch": 3, "at": "q = (1/7, 0, 0)", "equivalent_wavevectors": 2, "frequency_cm-1": 24, "speed_km_per_s": 3.7, "lifetime_ps": 37, "percent_of_heat": 4.0}, {"branch": 3, "at": "q = (1/7, 0, 1/5)", "equivalent_wavevectors": 4, "frequency_cm-1": 32, "speed_km_per_s": 3.6, "lifetime_ps": 17, "percent_of_heat": 2.6}, {"branch": 2, "at": "q = (0, 1/5, 1/5)", "equivalent_wavevectors": 4, "frequency_cm-1": 17, "speed_km_per_s": 2.1, "lifetime_ps": 51, "percent_of_heat": 2.6}, {"branch": 3, "at": "q = (0, 1/5, 0)", "equivalent_wavevectors": 2, "frequency_cm-1": 22, "speed_km_per_s": 3.6, "lifetime_ps": 30, "percent_of_heat": 2.5}, {"branch": 2, "at": "q = (1/7, 1/5, 0)", "equivalent_wavevectors": 4, "frequency_cm-1": 20, "speed_km_per_s": 2.2, "lifetime_ps": 37, "percent_of_heat": 2.2}, {"branch": 2, "at": "q = (1/7, 0, 1/5)", "equivalent_wavevectors": 4, "frequency_cm-1": 18, "speed_km_per_s": 2.1, "lifetime_ps": 41, "percent_of_heat": 2.2}, {"branch": 2, "at": "q = (1/7, 1/5, 1/5)", "equivalent_wavevectors": 8, "frequency_cm-1": 22, "speed_km_per_s": 2.1, "lifetime_ps": 22, "percent_of_heat": 2.1}], "heat_capacity_weighted_anharmonic_linewidth_percent_of_frequency": 1.7, "cubic_forces_at_classical_thermal_displacements_percent_of_harmonic": 15, "four_phonon_percent_of_heat_carrying_phonons_scattering": 4, "tunnelling_percent_of_conductivity": 15}, "ground_state": {"method": "r²SCAN+rVV10", "program": "dft", "energy_above_hull_meV_per_atom": 0, "magnetic_order": "none"}, "notes_on_the_results": {"notes": ["The conductivity would be 4% higher without four-phonon scattering, and unchanged in the relaxation-time approximation.", "Our own correction for the longest sound waves, which phono3py's mesh samples poorly, gives 12% of the conductivity.", "The grains' walls are taken to scatter every phonon. The conductivity in grains includes 0.22 W/(m K) of tunnelling, which was calculated again with the walls' scattering added to the modes' widths. The values by axis within one grain include tunnelling.", "Tunnelling isn't calculated again for the mean values without four-phonon scattering and with one isotope of each element, but is held at 0.22 W/(m K).", "By the fitted force constants, the lowest optical mode at Γ is 41 cm⁻¹, with 83% of its kinetic energy on La (37% on La3 and 36% on La2) and 12% on Te (12% on Te2); and the lowest mode of the waves that double the cell, at q = (0, 0, 1/2), is 25 cm⁻¹, moving the atoms mostly along b, with 61% of its kinetic energy on La (29% on La3 and 17% on La2) and 36% on Te (26% on Te2). Under 40 cm⁻¹ the fit can be off by tens of cm⁻¹, and can hide a weak instability. A mode can be low because its atoms are heavy, so these shares needn't show which atom is held most loosely.", "A separate calculation of its harmonic spectrum, by frozen waves, found no imaginary mode at its own wavevectors.", "The remaining notes are on the crystal's structure and ground state.", "Learned potentials relaxed some other structures of this formula and put them higher, and DFT didn't calculate them, so one may still be lower."]}, "run_times": {"this_property": ["Drawing of randomly displaced supercells: 3 s on 4 vCPUs (AMD EPYC).", "r²SCAN+rVV10 single point, 44 runs: from 34 s (144 atoms, 1 k-point) to 5.6 min (180 atoms, 2×2×2 k-mesh) on 16 vCPUs, summing to 57 min.", "r²SCAN DFPT permittivity and Born charges with their ground state (36 atoms, 24 k-points, further k-points of its own for the field's response): 2.0 min on 16 vCPUs (AMD EPYC).", "phono3py and FourPhonon, phonon Boltzmann transport with three-phonon scattering and randomly sampled four-phonon processes, after a fit of force constants to given forces (36 atoms, 175 three-phonon q-points): 7.2 min on 16 vCPUs (AMD EPYC).", "Together these used 18 vCPU-hours."]}}